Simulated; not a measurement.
{"formula": "Ba3Au4In7", "space_group": "C2/m", "property": "Mössbauer parameters", "of": {"nucleus": "197Au"}, "method": {"name": "r²SCAN", "program": "dft", "known_error": "Those of linear gold(I) were 11 to 38% too small, and those of square-planar gold(III) up to 1.9 mm/s off, most of all where the measured one is near zero."}, "notes": ["Spin–orbit coupling is left out, which can move the gradients at and beside Au and In. In our tests it moved some heavy elements' by next to nothing, and Bi's in Bi₂Se₃ by over half.", "The line was fitted to shifts from −1.47 to +2.45 mm/s, so one outside that range may be further off."], "values": {"sites": {"Au1": {"isomer_shift_mm_per_s": null, "quadrupole_splitting_mm_per_s": 2.05, "Vzz_1e21_V_per_m2": 18.4, "asymmetry": 0.56, "Vzz_axis": "at 73° to its shortest bond (to In)"}, "Au2": {"isomer_shift_mm_per_s": null, "quadrupole_splitting_mm_per_s": 0.72, "Vzz_1e21_V_per_m2": 6.26, "asymmetry": 0.73, "Vzz_axis": "towards a neighbouring In"}}}, "structure": {"cell": {"a": 17.671, "b": 4.876, "c": 10.426, "beta": 123.55}, "sites": [["Ba", "2a", 0, 0, 0], ["Ba", "4i", 0.3064, 0, 0.3007], ["Au", "4i", 0.1295, 0, 0.8557], ["Au", "4i", 0.3401, 0, 0.7128], ["In", "2c", 0, 0, 0.5], ["In", "4i", 0.1567, 0, 0.4273], ["In", "4i", 0.3265, 0, 0.9728], ["In", "4i", 0.4973, 0, 0.708]], "relaxed_in": "r²SCAN", "starting_structure": "a calculated one from the Alexandria database"}, "ground_state": {"method": "r²SCAN", "program": "dft", "energy_above_hull_meV_per_atom": 47, "magnetic_order": "none"}, "notes_on_the_results": {"notes": ["The parameters are for atoms at rest. Velocities are for the γ ray of 77.3 keV. The splitting has the sign of eQVzz, for the ground level's tabulated quadrupole moment Q of +547 mb (Stone, IAEA, INDC(NDS)-0833, 2021). A site's number counts its element's sites in the structure's order.", "At Au1 the isomer shift comes out as +4.16 mm/s.", "At Au2 the isomer shift comes out as +3.91 mm/s.", "By Löwdin's projections in the DFT code, Au1's d orbitals hold 9.66 electrons, and dxy + dx²−y² − (dxz + dyz)/2 − dz² is −0.02, with z along the axis of Vzz; Au2's d orbitals hold 9.63 electrons, and dxy + dx²−y² − (dxz + dyz)/2 − dz² is −0.02, with z along the axis of Vzz. These counts move charge from anions to cations, so they compare only between sites with like neighbours, and to about 0.03 electron. A positive imbalance makes Vzz more positive, but uneven p orbitals, which aren't counted, often outweigh it.", "The isomer shift is against a source in Pt, from the density at the nucleus by a straight line that is fitted to the measured shifts of 12 sites. It misses those by nearly a fifth of their range, so the shift isn't given as a value."]}, "run_times": {"this_property": ["r²SCAN single point with electric field gradients (14 atoms, 540 k-points): 48 s on 16 vCPUs (Intel Xeon).", "r²SCAN single point with electric field gradients on a coarser k-mesh as a check (14 atoms, 240 k-points): 98 s on 4 vCPUs (Intel Xeon).", "r²SCAN single point (14 atoms, 240 k-points): 27 s on 16 vCPUs (AMD EPYC).", "Together these used 27 vCPU-minutes."]}}